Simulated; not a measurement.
{"formula": "Cs2AgVS4", "space_group": "Fddd", "property": "an insulator's optical gap, which is its quasiparticle gap less the exciton's binding", "method": {"name": "G₀W₀ with the Bethe–Salpeter equation, starting from the crystal as relaxed in r²SCAN+rVV10", "program": "dft", "as_run": ["Optical gap by G₀W₀ and the Bethe–Salpeter equation, in the DFT code, from r²SCAN's states on its structure from r²SCAN+rVV10. Spin–orbit coupling, phonons and the ions' screening are left out."], "by_quantity": ["optical gap: G₀W₀ and the Bethe–Salpeter equation, for the lowest exciton, which may be dark or indirect; estimated for the indirect exciton, with the direct one at 1.82 eV"], "in_general": "The lowest singlet exciton's binding energy is taken off G₀W₀'s gap from r²SCAN, which copper can make 1 eV too low. Spin–orbit coupling, phonons and the ions' screening are left out. The result missed 45 measured optical gaps above 3 eV by 0.4 eV on average, against HSE06's 0.8. It was 0.3 eV too high in d⁰ and f⁰ oxides under 5 eV, probably partly because our basis is incomplete, and averaged 0.3 too low above 5 eV. The DFT code calculates the quasiparticle levels and solves the equation. Our own scripts extrapolate both in k-points and basis, subtract the binding from the gap, and use the Wannier–Mott formula for an exciton that is too wide.", "caveats": ["No parameter was fitted to measurement, but r²SCAN is G₀W₀'s usual start here because it came nearest to measured gaps in tests, which may have included this crystal."]}, "notes": ["Optical gap by G₀W₀ and the Bethe–Salpeter equation, in the DFT code, from r²SCAN's states on its structure from r²SCAN+rVV10. Spin–orbit coupling, phonons and the ions' screening are left out."], "values": {"optical_gap_by_G₀W₀_and_the_Bethe–Salpeter_equation_in_eV": "1.66 (estimated for the indirect exciton, with the direct one at 1.82 eV)", "energy_of_the_lowest_direct_exciton_by_G₀W₀_and_the_Bethe–Salpeter_equation_in_eV": 1.82, "excess_of_the_least_direct_gap_over_the_band_gap_by_G₀W₀_before_the_exciton_in_eV": 0.15, "binding_energy_of_the_exciton_that_the_optical_gap_counts_in_eV": 1.23, "band_gap_by_G₀W₀_before_the_exciton_in_eV": 2.89, "is_found_to_have_a_dark_or_weak_lowest_exciton_with_no_bright_line_within_0.4_eV_(counted_as_no_if_its_brightness_isn't_calculated)": true}, "structure": {"origin_choice": 2, "cell": {"a": 5.812, "b": 13.916, "c": 23.981}, "sites": [["Cs", "16g", 0.125, 0.125, 0.4448], ["Ag", "8a", 0.125, 0.125, 0.125], ["V", "8b", 0.125, 0.125, 0.625], ["S", "32h", 0.0799, 0.2823, 0.9283]], "relaxed_in": "r²SCAN+rVV10", "starting_structure": "a measured one from the Crystallography Open Database"}, "notes_on_the_results": {"notes": ["Band gap by G₀W₀: 2.89 eV, indirect, from a point near k = (0.52, 0, 0.05) to Γ. The least direct gap is 3.05 eV, at a point near k = (0.48, 0.03, 0.02). Here k is in the reciprocal axes of the conventional cell.", "On r²SCAN's bands, all moved by one shift, the equation binds the lowest singlet exciton by 1.26 eV below the least direct gap, with an electronic permittivity of 3.80 in the random-phase approximation, after numerical corrections to the 1.25 and 1.25 eV that meshes of 24 and 75 k-points give. On G₀W₀'s own levels, by a run on a coarse mesh, that becomes 1.23 eV.", "The lowest singlet (2 states alike) is dark, with an oscillator strength of only about 0.0007 per nm³. It sets the optical gap all the same, since it can still absorb a little, by itself or with a phonon. Where the first bright line lies isn't settled.", "Optical gap: 1.66 eV, with a numerical error of about 0.09 eV. That is an estimate of the indirect exciton's energy. Only the direct exciton is calculated, which lies at 1.82 eV, and the indirect one is taken to be bound as strongly. A compact exciton gains less from an indirect gap, so the real edge may lie somewhat higher. Light makes an indirect exciton only with a phonon, so absorption begins weakly."], "on_the_method": {"caveats": ["Optical gap: 1.66 eV, with a numerical error of about 0.09 eV. That is an estimate of the indirect exciton's energy."], "uncertainty_of_the_calculation": {"optical gap": "0.09 eV"}}}, "run_times": {"this_calculation": ["G₀W₀@r²SCAN quasiparticle energies with their ground state, 3 runs (16 atoms): from 23 s (3 k-points, 1,175 bands, 100 eV screening cutoff) to 73 s (3 k-points, 1,259 bands, 105 eV screening cutoff) on 4 vCPUs (AMD EPYC), summing to 2.1 min.", "G₀W₀@r²SCAN quasiparticle energies with their ground state, 2 runs (16 atoms): 22 s (15 k-points, 1,175 bands, 100 eV screening cutoff) and 60 s (3 k-points, 2,408 bands, 165 eV screening cutoff) on 16 vCPUs (AMD EPYC).", "G₀W₀@r²SCAN quasiparticle energies with their ground state (16 atoms, 3 k-points, 4,690 bands, 260 eV screening cutoff): 94 s on 60 vCPUs (AMD EPYC).", "r²SCAN+rVV10 single point with band energies (16 atoms, 20 k-points, bands at 4 k-points): 14 s on 4 vCPUs (AMD EPYC).", "r²SCAN single point, 2 runs (16 atoms): 9 s (20 k-points) and 34 s (80 k-points) on 4 vCPUs (AMD EPYC).", "r²SCAN single point with band energies, 5 runs (16 atoms): from 6 s (20 k-points, bands at 29 k-points) to 12 s (80 k-points, bands at 12 k-points) on 16 vCPUs, summing to 41 s.", "r²SCAN single point with band energies (16 atoms, 80 k-points, bands at 1 k-point): 27 s on 4 vCPUs (AMD EPYC).", "r²SCAN DFPT permittivity and Born charges with their ground state (16 atoms, 81 k-points, 160-point k-mesh for the field's response in a reduced basis): 4.3 min on 16 vCPUs (AMD EPYC).", "BSE@r²SCAN singlet and triplet excitons with their ground state and RPA screening, 5 runs (16 atoms): from 37 s (15 k-points, 25 valence and 12 conduction bands, 389 empty bands in the screening, 50 eV screening cutoff) to 8.8 min (75 k-points, 25 valence and 12 conduction bands, 389 empty bands in the screening, 50 eV screening cutoff) on 16 vCPUs, summing to 17 min.", "BSE@G₀W₀@r²SCAN singlet exciton with its quasiparticle energies and ground state (16 atoms, 24 k-points, 25 valence and 12 conduction bands, 1,101 empty bands in the screening, 100 eV screening cutoff): 25 min on 16 vCPUs (AMD EPYC).", "Together these used 15 vCPU-hours."]}}